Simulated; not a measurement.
{"formula": "Li2S", "space_group": "Fm-3m", "property": "relaxed structure and formation energy", "method": {"name": "r²SCAN", "program": "dft", "known_error": "On compounds other than oxides and halides in our tests, it missed measured formation enthalpies by 0.06 eV per atom and volumes by 1.6% on average. Its competing phases and elements may have used any of our builds. Put on one zero, their energies agreed within 0.13 meV per atom in nine of ten, but about one magnetic run in fifty ended in another state."}, "notes": ["A learned potential took the relaxation's first steps, and DFT finished it. No distortion of lower symmetry was looked for, except any that an order of spins or orbitals brings, so the crystal may be unstable against one.", "The hull is built from a list of measured and predicted phases of these elements, in the same method. Most of those were relaxed by a learned potential and then loosely by DFT, which in a few left the potential's cell as it was.", "The formation energy is relative to bcc Li and orthorhombic S₈.", "The gap in r²SCAN is typically 20 to 30% too narrow, by our tests."], "values": {"formation_energy_eV_per_atom": -1.511, "energy_above_hull_meV_per_atom": 0, "cohesive_energy_eV_per_atom": 3.55, "band_gap_eV": 3.87, "gap_is_direct": false, "least_direct_gap_eV": 4.96, "density_g_per_cm3": 1.66, "volume_Å3_per_atom": 15.35, "magnetic_order": "none", "dimensions_of_bonding": 3, "is_polar": false, "nearest_neighbours_Å": {"Li–S": 2.46}, "neighbours": {"Li": "4 S at 2.46 Å [LiS₄ tetrahedron]", "S": "8 Li at 2.46 Å [SLi₈ cube]"}, "shortest_distances_of_other_pairs_Å": {"Li–Li": 2.85}, "lowest_mixture_of_other_formulas": [{"formula": "Li2S2", "space_group": "P4_2/mnm", "share_of_atoms": 0.667, "formation_energy_eV_per_atom": -1.083, "structure_is_from": "OQMD"}, {"formula": "Li", "share_of_atoms": 0.333}], "energy_above_that_mixture_meV_per_atom": -789}, "measured": ["Measured at an unlisted temperature: a = 5.723 Å (Solid State Ionics, Proc. Symp. A2 Int. Conf. Adv. Mater. 1991, 325, 1992; COD 1539542). The relaxed volume is 1.7% smaller.", "The measured enthalpy of formation is −1.525 eV per atom, at 298 K, from a table of selected values, taken here to be of the form with space group Fm-3m (assessed by Wagman et al., NBS Technical Note 270-8, 1981).", "The measured melting point is 1645 K (quoted by Seko et al., arXiv:1310.1546, 2013).", "The measured highest Raman-active phonon that isn't an LO mode is 373 cm⁻¹, by Raman spectroscopy, on a deposit on a glassy carbon electrode (Prehal et al., Nature Communications, 2022).", "The measured isotropic chemical shift of its Li atoms is 2.2 ppm, relative to aqueous LiCl, at room temperature, by magic-angle-spinning NMR (Szczuka et al., Journal of the American Chemical Society, 2022).", "The measured activation energy for migration of its Li atoms is 0.7 eV, an activation energy that may include making the defects, below 750 K, from the ionic conductivity (quoted by Gupta et al., arXiv:1903.08980, 2019).", "A measured enthalpy of formation is usually for about 298 K, and from the elements in their standard states. It includes zero-point motion and the heat that the compound and its elements take up from 0 K, which a calculated formation energy leaves out.", "Measured: cohesive energy 247.9 kcal/mol (experimental atomization energy per formula unit).", "Measured: cohesive energy 3.59 eV per atom (heats of formation).", "Measured: density 1.66 g/cm³.", "Measured: density 1.63 g/cm³ (fluorite, X-ray).", "Measured: density 1.66 g/cm³ (given as specific gravity).", "Measured: formation enthalpy -440 kJ/mol (298 K, thermochemical tables).", "Measured: formation enthalpy -441.4 kJ/mol (298.15 K).", "Measured: formation enthalpy -441.4 kJ/mol (298 K).", "Measured: volume 15.62 Å³/atom (diffraction)."], "structure": {"cell": {"a": 5.69}, "sites": [["Li", "8c", 0.25, 0.25, 0.25], ["S", "4a", 0, 0, 0]], "relaxed_in": "r²SCAN", "before_relaxation": {"source": "a measured one from the Crystallography Open Database", "space_group": "Fm-3m", "cell": {"a": 5.723}, "sites": [["Li", "8c", 0.25, 0.25, 0.25], ["S", "4a", 0, 0, 0]]}}, "notes_on_the_results": {"notes": ["Through its 4 S, Li shares edges with 6 Li, and corners with 16 Li (Li–S–Li 109 to 180°).", "Estimates put some other structures of this formula higher. They rest on stored DFT results in the DFT code's r²SCAN+rVV10, shifted by a fit to the scale of the DFT code's r²SCAN. Only the shift depends on structures that a learned potential relaxed. The nearest are in space groups Pnma and R3m, and are estimated to lie about 60 and 75 meV per atom higher.", "The relaxed crystal is itself among the listed phases, one from the Materials Project, and the Materials Project or the COD lists a sample in its space group.", "No moments survive from a start with parallel spins.", "The band gap is indirect, from Γ to X. The least direct gap lies at Γ."]}, "run_times": {"relaxation_and_ground_state": ["r²SCAN single point, 2 runs (3 atoms): 3 s (9×9×9 k-mesh) and 4 s (6×6×6 k-mesh, spin-polarised) on 4 vCPUs (Intel Xeon).", "r²SCAN relaxation (3 atoms, 6×6×6 k-mesh, 4 steps): 3 s on 4 vCPUs (Intel Xeon).", "r²SCAN single point with band energies, 2 runs (3 atoms, 6×6×6 k-mesh): 3 s (bands at 52 k-points) and 6 s (bands at 5 k-points) on 4 vCPUs (Intel Xeon).", "Together these used 76 vCPU-seconds."]}}